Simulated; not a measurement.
{"formula": "K4Ti3S14", "space_group": "C2/c", "property": "surface energy and band edges", "of": {"face": "(1 1 -1)", "termination": "K, with S at 0.36 Å beneath it as cut"}, "method": {"name": "r²SCAN on a slab, with HSE06 for the band edges that are marked so", "program": "dft", "known_error": "In our tests on ten faces, ionisation energies were on average 0.4 eV off in HSE06 and 0.8 in r²SCAN, and up to 1.1 and 1.7 too low (MgO), and seven faces' affinities 0.3 and 0.4 eV off on average, and up to 0.9 and 1.2; the surface energy is untested."}, "notes": ["The cut breaks 17.2 K–S (3.14 to 3.92 Å) bonds per nm², for the two new faces together.", "The slab is bare and stoichiometric. A learned potential (PET-OMat) chose its cut and starting positions, from which r²SCAN relaxed it, with its middle held. A reconstruction may have been missed.", "The remaining notes are on the crystal's structure and ground state.", "The gap in r²SCAN is typically 20 to 30% too narrow, by our tests."], "values": {"surface_energy_J_per_m2": 0.17, "ionisation_energy_eV": 4.51, "electron_affinity_eV": 3.06, "ionisation_energy_hse06_eV": 4.92, "electron_affinity_hse06_eV": 2.68, "gap_at_face_eV": 1.45, "tensile_surface_stress_averaged_over_directions_N_per_m": 0.1, "outer_atoms_move_out_from_slab_middle_A": {"K": -0.45}}, "structure": {"cell": {"a": 21.122, "b": 8, "c": 13.053, "beta": 112.45}, "sites": [["K", "8f", 0.0718, 0.2404, 0.1476], ["K", "8f", 0.2007, 0.3212, 0.6103], ["Ti", "4e", 0, 0.7363, 0.25], ["Ti", "8f", 0.1676, 0.2539, 0.9153], ["S", "8f", 0.0385, 0.3479, 0.6016], ["S", "8f", 0.0696, 0.0852, 0.9196], ["S", "8f", 0.0863, 0.4883, 0.8689], ["S", "8f", 0.0954, 0.1616, 0.706], ["S", "8f", 0.1474, 0.0503, 0.399], ["S", "8f", 0.1733, 0.481, 0.3343], ["S", "8f", 0.2208, 0.2903, 0.1031]], "relaxed_in": "r²SCAN", "starting_structure": "a calculated one from the Materials Project", "slab": {"atoms": 126, "thickness_A": 20.3, "surface_cell": {"a": 11.29, "b": 13.88, "gamma": 74.1}}}, "ground_state": {"method": "r²SCAN", "program": "dft", "energy_above_hull_meV_per_atom": 0, "magnetic_order": "none"}, "notes_on_the_results": {"notes": ["Another cut of this face gives 0.21 J/m²."]}, "run_times": {"this_property": ["The learned potential PET-OMat, first guess at the structure, which DFT may not use (42 atoms): 10 s on 4 vCPUs (Intel Xeon).", "The learned potential PET-OMat, screening and relaxations of candidate slabs, 4 runs: from 93 s (at most 128 atoms, 1 face) to 12 min (at most 128 atoms, 14 faces) on 16 vCPUs (AMD EPYC), summing to 20 min.", "r²SCAN relaxation in a fixed cell, 8 runs (cell with vacuum): from 42 s to 2.8 min (both of those: 84 atoms, 4 k-points, 6 steps) on 16 vCPUs, summing to 14 min.", "r²SCAN single point, 15 runs: from 10 s (42 atoms, 12 k-points) to 64 s (126 atoms, 4 k-points, cell with vacuum) on 16 vCPUs, summing to 8.9 min.", "r²SCAN single point with band energies, 6 runs: from 8 s (42 atoms, 9 k-points, bands at 1 k-point) to 2.7 min (126 atoms, 6 k-points, bands at 17 k-points, cell with vacuum) on 16 vCPUs (AMD EPYC), summing to 9.8 min.", "HSE06 single point with band energies (42 atoms, 9 k-points, bands at 1 k-point): 22 s on 32 vCPUs (AMD EPYC).", "HSE06 single point, 4 runs (84 atoms, 2 k-points, cell with vacuum): 2.2 to 4.1 min each on 16 vCPUs, summing to 14 min.", "Together these used 18 vCPU-hours.", "These runs were for 4 cuts of its faces together."]}}